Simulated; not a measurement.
{"formula": "NaBa3Ir2O9", "space_group": "P6_3/mmc", "property": "altermagnetism and spin splitting", "method": {"name": "r²SCAN", "program": "dft", "known_error": "Its classing of a given order agreed with a second analysis for all 137 antiferromagnets in our tests, so it is as sure as the calculated order and structure."}, "notes": ["These values belong to the calculated collinear order, which may well not be the real one, and another order would have others.", "The values leave out spin–orbit coupling.", "The remaining notes are on the crystal's structure and ground state.", "The ground state's two gaps alone don't show whether spin–orbit coupling has inverted the bands.", "With spin–orbit coupling a gap in r²SCAN is usually too narrow, unless the bands are inverted, so it needn't be nearer the real one than the gap without.", "The magnetic orders were compared without spin–orbit coupling, which is strong on Ir, and can change which is lowest.", "r²SCAN can choose the wrong magnetic order, or give one to a crystal that really has none."], "caution": "Some of these results are doubtful; see the notes after them.", "structure": {"cell": {"a": 5.9, "c": 14.389}, "sites": [["Na", "2a", 0, 0, 0], ["Ba", "2b", 0, 0, 0.25], ["Ba", "4f", "1/3", "2/3", 0.0888], ["Ir", "4f", "1/3", "2/3", 0.6594], ["O", "6h", 0.5111, 0.0222, 0.25], ["O", "12k", 0.1784, 0.3568, 0.5894]], "relaxed_in": "r²SCAN", "starting_structure": "a measured one from the Crystallography Open Database"}, "values": {"is_altermagnet": false, "largest_spin_moment_within_a_sphere_μB": 0.94, "best_other_order_less_best_altermagnet_meV_per_magnetic_atom": null}, "ground_state": {"method": "r²SCAN", "program": "dft", "energy_above_hull_meV_per_atom": 0, "magnetic_order": "antiferromagnetic", "kind_of_order_is_decided_in_this_method": false}, "notes_on_the_results": {"notes": ["In the calculated order, spins are parallel out to 2.61 Å, and opposed in all of the Ir–Ir pairs at 5.71 Å and in none at 5.90 Å. The real crystal's pattern can be another.", "It isn't an altermagnet, since an inversion takes one spin's atoms to the other's, which makes the two spins' bands the same at every k-point. Of the orders that were searched, the best altermagnet lies within 1 meV per Ir of it, which is too close to rank. That compares the best order of each sort on the structure and k-points of the search's rougher runs, and so leaves out what each gains by relaxing.", "The remaining notes are on the crystal's structure and ground state.", "The magnetic order is undecided, since the states that were compared may fill their orbitals differently.", "Against the structure on which the magnetic orders were first compared, the lowest one's relaxation shifts atoms by up to 0.06 Å.", "Without a U, the gap in r²SCAN of a compound with moments on an open d shell can be several times too narrow."]}}